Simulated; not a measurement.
{"step": "CCCHCHO* + O* → CCCHCO* + OH*", "face": "Ir(100)", "about": "Part of a network of reactions for the thermal atomic layer deposition of Ir on itself. The slab was cut from the crystal at rev-vdW-DF2's lattice (a = 3.859 Å), and is 7.7 Å thick, with its lowest 60% of atoms held. In rev-vdW-DF2 its surface energy is 22% above that of the lowest face that was tried, (111). In rev-vdW-DF2's tests of this slab with Cl, CO and an adatom, a finer k-mesh than the energies' moved an energy of adsorption by up to 0.009 eV (0.5%), a wider cell (where the site was the same) by 0.02 eV (0.9%), and more held layers by 0.06 eV (3.3%), where the percentages are of those energies' mean size. This face is as it was cut. A real clean Ir(100) takes on a denser, nearly hexagonal top layer, which many adsorbates undo, and which wasn't calculated.", "method": "Plane-wave PAW DFT in our DFT code. rev-vdW-DF2 made the structures and vibrations, from starts that learned potentials proposed, and r²SCAN+rVV10, optB88-vdW and RPBE are single points on those structures. optB88-vdW is close kin to rev-vdW-DF2, so their agreement shows little, and RPBE has no dispersion, so it binds large fragments too weakly. A star marks what is adsorbed. Each fragment is alone in its cell on a clean face, where a film that grows is crowded and rough. Energies are electronic, with no zero-point energy unless they say so. The slab is Ir80, with its lowest 48 atoms held, in a cell of 1.19 nm² by 25 Å, with a dipole correction. Its k-mesh is 2×2 shifted for structures and 3×3 shifted for energies, which are extrapolated from a Gaussian smearing of 0.2 eV. Each energy had a search for lower electronic states. rev-vdW-DF2's also tested for a magnet, and the other methods have spin only where it found one. Wavenumbers are with the slab held still, so by the reduced mass the stretch of a bond to one of its atoms is too low, by up to about half where that atom is much the lighter. Reactants and products are each at their lowest found, and apart, from runs that aren't among those timed here. Atoms count as bonded within 1.22 times the sum of their covalent radii plus 0.1 Å, and hollows of different stacking aren't told apart.", "search": "The learned potential PET-MAD began 18 scans and 40 guesses with the bonds half made, and refined the lowest, which it also tried at 24 other places. Another learned potential climbed from 32 copies of the lowest tops. DFT tried 3 of the lowest paths, and a lower one may exist. Moves between sites and conformers are taken to be faster than the step. One calculator jumped between all these structures, which is the likely cause of any warning on its trajectory's energy.", "known_errors": ["Against 15 barriers of small molecules on Ru, Rh, Ir and NiAl, derived from measurements (three are those of functionals that match molecular beams, one of them RPBE), the mean absolute error was 0.41 eV (46% of the mean size) in rev-vdW-DF2, 0.50 (55%) in r²SCAN+rVV10, 0.35 (39%) in optB88-vdW and 0.16 (18%) in RPBE. On average rev-vdW-DF2 put the 7 from the gas 0.56 eV (77%) too low, the 5 splittings on the surface 0.29 eV (31%) too low and the 3 recombinations 0.28 eV (22%) too high. In rev-vdW-DF2, 29 differences between them of over 0.2 eV (0.87 on average) were 58% off, and 86% had the right sign. So rev-vdW-DF2 missed our pass mark (0.2 eV and 25%, with differences under 50% off and 85% right in sign). RPBE met it. Trends between faces are barely tested. No measured case had a halogen, a precursor or a large ligand, or was on Mo or a silicide.", "A random 162 steps were searched again on PET-MAD alone, about three times as hard and from another seed. In rev-vdW-DF2 its top was over 0.1 eV lower (about 14% of a typical barrier) in 24, and that much higher in 11. Only 10 of the lower ones were converged saddles that lead to the products, and those were at most 0.5 eV lower.", "As a test of the program alone, VASP made r²SCAN+rVV10 single points on the same structures for 1099 steps of smaller fragments without spin. Its barriers differed from our DFT code's by a mean 0.004 eV (0.6% of their mean size), and by at most 0.03."], "outcome": "The top is a saddle that was converged on DFT's forces, with a negative curvature along its mode. DFT relaxations from its two sides gave the structures before and after it. Those could stop at 0.05 eV/Å, so either may be a shelf and no true minimum.", "top_above_the_reactants_eV": {"rev-vdW-DF2": 1.38, "r²SCAN+rVV10": 1.4, "optB88-vdW": 1.41, "RPBE": 1.41, "range": "0.03 eV, 2% of their mean size (0.03 eV without RPBE)"}, "reaction_energy_eV": {"rev-vdW-DF2": -0.27, "r²SCAN+rVV10": -0.31, "optB88-vdW": -0.26, "RPBE": -0.47, "range": "0.21 eV, 64% of their mean size (0.05 eV without RPBE)", "signs": "agree"}, "rates": {"about": "By transition-state theory, at kT/h over the highest in free energy of the top and the two sides, with no tunnelling, diffusion or count of equivalent paths. Where two fragments meet, a constant is per site, and is to be multiplied by both coverages. The adsorbate's atoms vibrate harmonically on a rigid slab, with imaginary modes and those under 50 cm⁻¹ raised to that, which understates the entropy of what is loosely bound.", "°C": [200, 300, 400], "forward": {"rev-vdW-DF2_zero_point_change_to_the_top_eV": -0.14, "rev-vdW-DF2_prefactor_over_the_top_at_300_°C_per_s": "8.9e+12", "log10_rate_constant_per_s": {"rev-vdW-DF2": [-0.3, 2.0, 3.7], "r²SCAN+rVV10": [-0.6, 1.8, 3.5], "optB88-vdW": [-0.7, 1.7, 3.4], "RPBE": [-0.7, 1.7, 3.4], "range": [0.4, 0.3, 0.3], "range_without_RPBE": [0.4, 0.3, 0.3]}}, "backward": {"rev-vdW-DF2_zero_point_change_to_the_top_eV": -0.14, "rev-vdW-DF2_prefactor_over_the_top_at_300_°C_per_s": "1.6e+12", "log10_rate_constant_per_s": {"rev-vdW-DF2": [-3.8, -1.0, 0.9], "r²SCAN+rVV10": [-4.6, -1.6, 0.4], "optB88-vdW": [-4.1, -1.3, 0.7], "RPBE": [-6.4, -3.1, -0.8], "range": [2.6, 2.1, 1.7], "range_without_RPBE": [0.8, 0.6, 0.5]}}}, "in_rev-vdW-DF2": {"apart": {"CCCHCHO*": "C to 2 Ir (×2); C to 1 Ir (×2); O to 1 Ir", "O*": "O to 2 Ir", "CCCHCO*": "C to 2 Ir (×2); C to 1 Ir (×2)", "OH*": "O to 2 Ir"}, "along_the_path": {"before": {"eV_against_the_top_on_the_structures_mesh": -1.23, "parting_C5–H6_Å": 1.1, "forming_H6–O8_Å": 3.05, "bonded": "C to 2 Ir (×2); C to 1 Ir (×2); O to 2 Ir (×2)"}, "top": {"eV_against_the_top_on_the_structures_mesh": 0.0, "parting_C5–H6_Å": 1.52, "forming_H6–O8_Å": 1.14, "bonded": "C to 2 Ir (×2); C to 1 Ir (×2); O to 1 Ir; O to 2 Ir"}, "after": {"eV_against_the_top_on_the_structures_mesh": -1.43, "parting_C5–H6_Å": 3.08, "forming_H6–O8_Å": 0.98, "bonded": "C to 2 Ir (×3); C to 1 Ir; O to 1 Ir; O to 2 Ir"}}, "at_the_top": {"bonds_to_the_slab_Å": {"C1–Ir(s)": [1.95, 2.0], "C2–Ir(s)": [2.04, 2.19], "C3–Ir(s)": [2.14], "C5–Ir(s)": [2.32], "O7–Ir(s)": [2.13], "O8–Ir(s)": [2.03, 2.07]}, "own_bonds_Å": {"C1–C2": 1.43, "C2–C3": 1.45, "C3–H4": 1.09, "C3–C5": 1.46, "C5–O7": 1.29, "H6–O8": 1.14}, "bader_charge_e": -1.38, "bader_charges_e": {"C1": -0.29, "C2": -0.21, "C3": -0.07, "H4": 0.09, "C5": 0.51, "H6": 0.46, "O7": -0.98, "O8": -0.88}, "work_function_eV": {"clean": 5.81, "with_it": 5.54}, "d_band_centre_of_the_bonded_atoms_when_clean_eV": -2.02, "largest_move_of_a_slab_atom_Å": 0.13, "wavenumbers_cm-1": "962i 151 166 273 309 317 342 378 443 471 488 511 531 608 751 831 931 1046 1149 1199 1275 1284 1376 3042", "structure_Å": "C1 0.00 0.00 1.21; C2 -0.01 1.40 1.55; C3 1.14 2.03 2.16; H4 1.82 1.41 2.75; C5 1.47 3.44 2.03; H6 2.99 3.47 1.93; O7 0.64 4.42 2.01; O8 4.06 3.33 1.55; Ir(s) -1.34 -0.86 0.10; Ir(s) 1.43 -0.84 0.10; Ir(s) -1.34 1.94 0.11; Ir(s) 1.52 1.88 0.06; Ir(s) 1.47 4.70 0.07; Ir(s) 4.20 1.87 0.08; Ir(s) 4.22 4.71 0.07"}}, "run_times": ["a search for a fragment's poses with the learned potential PET-MAD (87 atoms): 528 s on 16 vCPUs (Intel Xeon).", "a search for a step's saddles with the learned potential PET-MAD (88 atoms): 551 s on 16 vCPUs (Intel Xeon).", "rev-vdW-DF2 search for a saddle and its ends in our DFT code, with the learned potential PET-MAD choosing the steps (88 atoms): 2,507 s on 16 vCPUs (Intel Xeon).", "rev-vdW-DF2 relaxation of a slab in our DFT code (80 atoms): 58 s on 16 vCPUs (Intel Xeon).", "rev-vdW-DF2 single point on a slab in our DFT code, with a search for lower electronic states, 3 runs (80 to 88 atoms): 29 to 734 s each on 16 vCPUs (AMD EPYC).", "r²SCAN+rVV10 single point on a slab in our DFT code, with a search for lower electronic states, 2 runs (80 to 88 atoms): 193 to 348 s each on 16 vCPUs (AMD EPYC).", "optB88-vdW single point on a slab in our DFT code, with a search for lower electronic states, 2 runs (80 to 88 atoms): 49 to 113 s each on 16 vCPUs (AMD EPYC, Intel Xeon).", "RPBE single point on a slab in our DFT code, with a search for lower electronic states, 2 runs (80 to 88 atoms): 56 to 78 s each on 16 vCPUs (AMD EPYC).", "searches for saddles and their ends with a learned potential, and not DFT (88 atoms): 17 s on one shared H100.", "rev-vdW-DF2 force constants of an adsorbate by finite differences in our DFT code, 2 runs (88 atoms): 433 to 1,304 s each on 16 vCPUs (AMD EPYC, Intel Xeon)."]}